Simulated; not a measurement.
{"formula": "Zr2CoSi2", "space_group": "C2/m", "property": "Bader charges", "method": {"name": "r²SCAN, with Bader's analysis of the density", "program": "our DFT code", "known_error": "In our tests on over 100 crystals, our DFT code's and VASP's mean charges of an element differed by 0.01 e in the median, and by about 0.3 e at most, in perchlorates, where our DFT code's match a calculation with all the electrons."}, "notes": ["Sites are numbered by element in the order of the structure's list, and are given only where an element's atoms differ by 0.05 e or more.", "A Bader charge is not an oxidation state: in a salt it's usually smaller, and in an alloy it also counts how the atoms share the space.", "Our own script averages the atoms' charges, and gives any maximum of the density on a bond between two like atoms of a non-metal or metalloid to those atoms.", "Electrons between the atoms, as in an electride, count as an atom's unless the density has a maximum there.", "The remaining notes are on the crystal's structure and ground state.", "r²SCAN can give a metal moments that are too large, or that the real one lacks, and can choose the wrong order."], "structure": {"cell": {"a": 9.845, "b": 3.911, "c": 9.452, "beta": 118.49}, "sites": [["Zr", "4i", 0.001, 0, 0.1744], ["Zr", "4i", 0.1869, 0, 0.6007], ["Co", "4i", 0.2754, 0, 0.1269], ["Si", "4i", 0.3549, 0, 0.9303], ["Si", "4i", 0.4876, 0, 0.6232]], "relaxed_in": "r²SCAN", "starting_structure": "a calculated one from the Materials Project"}, "values": {"mean_charges_e": {"Zr": 1.44, "Co": -0.75, "Si": -1.06}, "charges_of_unlike_sites_e": {"Zr1": 1.53, "Zr2": 1.34, "Si1": -0.67, "Si2": -1.45}, "mean_basin_volumes_Å3": {"Zr": 14.6, "Co": 14.1, "Si": 18.3}}, "ground_state": {"method": "r²SCAN", "program": "our DFT code", "energy_above_hull_meV_per_atom": 0, "magnetic_order": "antiferromagnetic"}, "run_times": {"this_property": ["Our DFT code, r²SCAN single point with Bader charges (20 atoms, 270 k-points, spin-polarised): 43 s on 16 vCPUs (AMD EPYC)."]}}